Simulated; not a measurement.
{"formula": "Ti3Ir2Au", "space_group": "P4/mmm", "property": "magnetic ground state among collinear orders", "method": {"name": "r²SCAN", "program": "dft", "known_error": "On metals with no moment on V to Ni or in an f shell in our tests, it told rightly whether a magnet has a net moment or is an antiferromagnet in 4 of 7, gave moments to 7 of 18 that have no magnetic order, and made weak magnets' moments several times too large. Its competing phases and elements may have used any of our builds. Put on one zero, their energies agreed within 0.13 meV per atom in nine of ten, but about one magnetic run in fifty ended in another state."}, "notes": ["The moments are spins alone, and a site's is that within a sphere whose radius is about 0.4 of its atom's shortest bond.", "A label such as Ti1 counts that element's sites, in the structure's order.", "The values with spin–orbit coupling rest on a further run, with no atom moved and the spins started along c. All the others leave it out.", "The polarisation is averaged over about 0.1 eV.", "r²SCAN can give a metal moments that are too large, or that the real one lacks, and can choose the wrong order."], "caution": "Some of these results are doubtful; see the notes after them.", "values": {"magnetic_order": "ferromagnetic", "kind_of_order_is_decided_in_this_method": true, "net_moment_μB_per_formula_unit": 1.64, "magnetisation_T": 0.2, "site_moments_μB": {"Ti1": -0.09, "Ti2": 0.66, "Au": 0.06}, "spin_polarisation_at_fermi_level_percent": 4, "with_spin_orbit": {"sizes_of_spin_moments_μB": {"Ti": {"from": 0.1, "to": 0.64}}, "net_spin_moment_μB_per_formula_unit": 1.59}, "without_it_on_the_same_k_points": {"sizes_of_spin_moments_μB": {"Ti": {"from": 0.1, "to": 0.65}}, "net_spin_moment_μB_per_formula_unit": 1.65}, "list_of_orders": [{"order": "parallel spins", "energy_meV_per_magnetic_atom": 0}, {"order": "spins opposed in none of the Ti2–Ti2 pairs at 2.93 Å, all at 4.01 Å and none at 6.87 Å", "energy_meV_per_magnetic_atom": 5.0}, {"order": "spins opposed in none of the Ti2–Ti2 pairs at 2.93 Å, none at 4.01 Å and all at 6.87 Å", "energy_meV_per_magnetic_atom": 5.2}, {"order": "spins opposed in none of the Ti2–Ti2 pairs at 2.93 Å, all at 4.01 Å and all at 6.87 Å", "energy_meV_per_magnetic_atom": 9.2}]}, "structure": {"cell": {"a": 2.935, "c": 10.865}, "sites": [["Ti", "1a", 0, 0, 0], ["Ti", "2g", 0, 0, 0.316], ["Ir", "2h", 0.5, 0.5, 0.1515], ["Au", "1d", 0.5, 0.5, 0.5]], "relaxed_in": "r²SCAN", "starting_structure": "a calculated one from the Alexandria database"}, "ground_state": {"method": "r²SCAN", "program": "dft", "energy_above_hull_meV_per_atom": 24}, "notes_on_the_results": {"notes": ["By their coarse meshes of k-points, the list's energies can be several meV off.", "This is the lowest state found from 14 collinear starts. The list's distances and energies, per magnetic atom, are from rougher runs with fewer k-points, on the structure relaxed from parallel spins. With the two compared states relaxed and with the full k-points, the best other state lies 7.2 meV per magnetic atom higher. The list leaves out further states, from +16.5 up. The atoms that count as magnetic here are 2/3 of the Ti."]}}